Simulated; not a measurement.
{"stack_from_the_bottom_up": "Rh(111) | Ru2Al3(110)", "subject": "The electrical resistance and the adhesion of a clean, sharp join of two conductors, as at the floor of a via in a chip's wiring.", "series": ["Sharp joins with Rh(111) (what changes is the other conductor, and with it the match of the lattices)", "Sharp joins with Ru2Al3(110) (what changes is the other conductor, and with it the match of the lattices)"], "method": {"structure": "Plane-wave PAW r²SCAN in our DFT code, at 0 K, with a smooth cutoff centred on 450 eV and no spin–orbit coupling. The slab has 150 atoms and 94 Å², with vacuum beyond it and a dipole correction. Its crystals share one plane lattice, at which each bulk was relaxed along the normal. Each lead's outer planes keep that bulk's spacing, and the upper ones move as one block. The rest was relaxed with 8 k-points in the plane and 0.2 eV of Gaussian smearing, without spin.", "search": "The learned potentials PET-MAD-XS and PET-MAD proposed forms, in 360 relaxations and short anneals. Those varied each crystal's translation and twin, and the number of each lead's atoms at its face (by whole formula units), which come from or go to its bulk. 2 of 2 independent searches ended within 0.01 J/m² of PET-MAD's lowest. r²SCAN relaxed 5 forms, and the lowest that kept both leads' crystals whole is given, whose start PET-MAD had put 0.01 J/m² over its own. The faces, their terminations and orientation, and the repeat were chosen, and not searched. The interfaces were kept sharp, so mixing and reaction weren't tried.", "resistance": "Landauer transmission at zero bias between two semi-infinite perfect crystals, from plane-wave PAW DFT in our DFT code, in r²SCAN, PBEsol and LAK (the meta-GGA of Lebeda, Aschebrock and Kümmel), all on one structure. The junction's potential comes from a slab of 300 atoms, with about 15 Å or more of each crystal, k-points that span 38 Å or more, a Gaussian smearing of 0.1 eV and no search for lower electronic states. Each crystal's potential comes from a bulk run of its own. The plane waves fade out smoothly around 450 eV in r²SCAN, 360 eV in PBEsol and 570 eV in LAK. The conductance per area, G, is averaged over the electrons' energies at 300 K, with the atoms at rest, and is summed over 52 inequivalent k-points in r²SCAN, on a fixed mesh of 10×10. With G₁ and G₂ the perfect crystals' ballistic conductances, the specific resistance is 1/G − (1/G₁ + 1/G₂)/2, a formula that takes the arriving electrons' directions to be randomised. 1 fΩ m² is 10⁻¹⁵ Ω m².", "adhesion": "The work of adhesion parts two materials. A bare lead is left with a perfect, pure face, for which any atoms come from or go to its bulk. Each half keeps the stack's plane lattice, and was shaken and relaxed by r²SCAN, with no search for reconstructions. The energies are single points with 18 k-points and 0.15 eV of smearing, extrapolated to none, each with a search for lower electronic states, which tries other magnetic orders in r²SCAN only. PBEsol and RPBE use r²SCAN's structures, scaled evenly to their own mean volume of the two leads."}, "checks_and_errors": {"resistance": "This method missed its lab check. On sharp joins of 27 pairs of elemental metals, the main method differed from the resistances measured in cold, mostly sputtered multilayers by a factor of 1.8 on average, with 16 too high, and several off by over threefold. A magnet counted by a quarter of the sum of its two spins' resistances. Without the 4 pairs that mix most in those samples the mean factor was 1.6. Where two pairs' measurements differ by over 75%, it ordered them rightly 83% of the time. Through a layer of h-BN it was many orders of magnitude under the one measurement, whose transferred sheet may not have been in clean contact. We found no usable measurement for a conducting liner, a residue or a compound's join. As a second code, SIESTA with TBtrans repeated 88 of our smaller junctions in PBEsol, on the same structures and by the same formula. Of those, 53 had a liner or residue, and 81 were drawn at random. It gave no result on 2 more. It hadn't finished 2 more. Our DFT code's whole resistance differed from SIESTA's by a median 1.9%, and by at most 17%.", "adhesion": "Works of adhesion missed our lab check, on 12 similar pairs, nearly all with Cu. Clean cells at 0 K differed from the measurements, most of which were made hot, by 99% of their size on average (10 too high).", "our_tests_of_these_stacks": "In 12 stacks, longer leads with refined k-points moved the resistance by under 4%, but by 9% through graphene. In eight, denser k-points moved the work by under 1%. Relaxing 4 Å more of each lead moved the work by up to 3%, and the resistance by up to 4% in six joins and by 5, 9 and 21% through three crystalline films. In 12 joins drawn at random, a search of twice the effort from another seed found a form over 0.01 J/m² lower once, by 0.02 J/m². Another orientation can change both values far more. ", "limits": "A real join is often rough, mixed or contaminated. A small repeat has no widely spaced misfit dislocations, and fixes the crystals' orientation and strain."}, "layers_in_r²SCAN": {"lower Rh": {"crystal": "fcc", "surface_cells": 15, "principal_strains_in_the_plane_percent": [1.1, -1.4], "strain_along_the_normal_percent": 0.1}, "upper Ru2Al3": {"crystal": "Os2Al3 type", "surface_cells": 3, "principal_strains_in_the_plane_percent": [1.5, -1.1], "strain_along_the_normal_percent": 0.0, "least_angle_between_its_closest_rows_and_those_of_the_crystal_below_deg": 25}, "atoms_added_to_the_lower_and_the_upper_lead's_perfect_face": [0, 0]}, "resistance": {"by_method": {"r²SCAN": {"specific_resistance_fOhm_m2": 1.93, "conductance_per_fOhm_m2": 0.3201, "perfect_crystal's_ballistic_conductance_per_fOhm_m2": {"lower Rh": 2.23, "upper Ru2Al3": 0.516}, "percent_of_channels_reflected": {"lower Rh": 85.6, "upper Ru2Al3": 38.0}, "percent_that_must_reflect_for_want_of_a_channel_at_the_same_wavevector_of_this_cell": {"lower Rh": 77.0, "upper Ru2Al3": 0.0}, "change_in_the_resistance_on_every_other_k_point_percent": 2.5}, "PBEsol": {"specific_resistance_fOhm_m2": 1.84, "conductance_per_fOhm_m2": 0.3306, "perfect_crystal's_ballistic_conductance_per_fOhm_m2": {"lower Rh": 2.21, "upper Ru2Al3": 0.522}, "percent_of_channels_reflected": {"lower Rh": 85.0, "upper Ru2Al3": 36.7}, "percent_that_must_reflect_for_want_of_a_channel_at_the_same_wavevector_of_this_cell": {"lower Rh": 76.0, "upper Ru2Al3": 0.0}, "change_in_the_resistance_on_every_other_k_point_percent": 0.6}, "LAK": {"specific_resistance_fOhm_m2": 2.03, "conductance_per_fOhm_m2": 0.3098, "perfect_crystal's_ballistic_conductance_per_fOhm_m2": {"lower Rh": 2.24, "upper Ru2Al3": 0.514}, "percent_of_channels_reflected": {"lower Rh": 86.1, "upper Ru2Al3": 39.8}, "percent_that_must_reflect_for_want_of_a_channel_at_the_same_wavevector_of_this_cell": {"lower Rh": 77.0, "upper Ru2Al3": 0.0}, "change_in_the_resistance_on_every_other_k_point_percent": 2.2}}, "range_across_methods_as_percent_of_their_mean": 9.8, "what_it_adds_to_a_via_of_10_by_10_nm_in_r²SCAN_ohm": 19.3, "specific_resistance_if_the_join_scattered_every_electron_at_random_from_r²SCAN's_leads_fOhm_m2": 1.19}, "adhesion": {"lower Rh | upper Ru2Al3": {"work_of_adhesion_J_m2": {"r²SCAN": 3.98, "PBEsol": 4.22, "RPBE": 3.29}, "work_functions_of_the_parted_faces_in_r²SCAN_eV": {"lower half": 5.15, "upper half": 4.61}}}, "other_low_forms": [{"r²SCAN_energy_over_the_given_form_J_m2": 0.043, "r²SCAN_specific_resistance_fOhm_m2": 1.86}], "with_copper_for_comparison": {"Cu(111) | Rh(111)": {"specific_resistance_fOhm_m2": {"r²SCAN": 0.422, "PBEsol": 0.427, "LAK": 0.418}, "work_of_adhesion_J_m2": {"r²SCAN": 3.27, "PBEsol": 3.48, "RPBE": 2.46}}, "Cu(111) | Ru2Al3(110)": {"specific_resistance_fOhm_m2": {"r²SCAN": 1.68, "PBEsol": 1.63, "LAK": 1.74}, "work_of_adhesion_J_m2": {"r²SCAN": 3.0, "PBEsol": 3.17, "RPBE": 2.32}}}, "bonds_and_charges_in_r²SCAN": {"lower Rh | upper Ru2Al3": {"spacing_of_the_two_first_layers_A": 2.23, "their_ranges_of_heights_A": [0.28, 0.17], "pairs_of_the_two_materials": {"Rh-Al": {"shortest_A": 2.36, "within_3.16_A": {"per_nm2": 27.8, "mean_A": 2.72}}, "Rh-Ru": {"shortest_A": 2.43, "within_3.44_A": {"per_nm2": 21.4, "mean_A": 2.87}}}, "atoms_at_the_interface": {"lower Rh": {"Rh": {"atoms": 15, "mean_bader_charge_e": -0.39, "mean_hirshfeld_moment_muB": -0.01}}, "upper Ru2Al3": {"Al": {"atoms": 9, "mean_bader_charge_e": 1.99, "mean_hirshfeld_moment_muB": 0.0}, "Ru": {"atoms": 6, "mean_bader_charge_e": -1.96, "mean_hirshfeld_moment_muB": 0.0}}}}, "the leads' deeper relaxed planes": {"lower Rh": {"Rh": {"atoms": 30, "mean_bader_charge_e": 0.0, "mean_hirshfeld_moment_muB": -0.05}}, "upper Ru2Al3": {"Al": {"atoms": 18, "mean_bader_charge_e": 1.98, "mean_hirshfeld_moment_muB": 0.0}, "Ru": {"atoms": 12, "mean_bader_charge_e": -3.0, "mean_hirshfeld_moment_muB": 0.0}}}, "net_bader_charge_e_per_nm2": {"lower Rh": -6.2, "upper Ru2Al3": 6.2}}, "notes": ["r²SCAN found moments of up to 0.3 μB in the stack and 0.4 μB in the lower half, counting the slab's far faces. The other methods' single points lost them, so those moments may be an artefact of r²SCAN."], "structure": {"about": "The relaxed slab. Its first 30 atoms and its next 30 are perfect crystal, which the lower and the upper lead continue.", "cell_A": [[9.683, 0.0, 0.0], [0.6212, 9.6598, 0.0], [0.0, 0.0, 33.0]], "atoms_A": [["Rh", 8.386, 6.048, 8.696], ["Rh", 9.197, 8.624, 8.696], ["Rh", 9.387, 1.54, 8.696], ["Rh", 0.516, 4.116, 8.696], ["Rh", 1.327, 6.692, 8.696], ["Rh", 2.138, 9.268, 8.696], ["Rh", 2.328, 2.184, 8.696], ["Rh", 3.139, 4.76, 8.696], ["Rh", 3.95, 7.336, 8.696], ["Rh", 4.14, 0.252, 8.696], ["Rh", 4.952, 2.828, 8.696], ["Rh", 5.763, 5.404, 8.696], ["Rh", 6.574, 7.98, 8.696], ["Rh", 6.764, 0.896, 8.696], ["Rh", 7.575, 3.472, 8.696], ["Rh", 8.062, 7.56, 6.5], ["Rh", 8.252, 0.476, 6.5], ["Rh", 9.063, 3.052, 6.5], ["Rh", 9.874, 5.628, 6.5], ["Rh", 1.003, 8.204, 6.5], ["Rh", 1.193, 1.12, 6.5], ["Rh", 2.004, 3.696, 6.5], ["Rh", 2.815, 6.272, 6.5], ["Rh", 3.626, 8.848, 6.5], ["Rh", 3.816, 1.764, 6.5], ["Rh", 4.627, 4.34, 6.5], ["Rh", 5.438, 6.916, 6.5], ["Rh", 6.25, 9.492, 6.5], ["Rh", 6.44, 2.408, 6.5], ["Rh", 7.251, 4.984, 6.5], ["Al", 6.421, 6.337, 24.042], ["Al", 3.4, 9.557, 24.042], ["Al", 9.441, 3.117, 24.042], ["Al", 4.415, 4.457, 24.042], ["Al", 1.395, 7.677, 24.042], ["Al", 7.436, 1.237, 24.042], ["Al", 1.763, 4.997, 24.042], ["Al", 8.426, 8.217, 24.042], ["Al", 4.784, 1.777, 24.042], ["Ru", 2.364, 2.534, 24.042], ["Ru", 9.026, 5.754, 24.042], ["Ru", 6.005, 8.974, 24.042], ["Ru", 3.815, 6.92, 24.042], ["Ru", 0.173, 0.48, 24.042], ["Ru", 6.836, 3.7, 24.042], ["Al", 4.91, 7.947, 26.218], ["Al", 1.268, 1.507, 26.218], ["Al", 7.931, 4.727, 26.218], ["Al", 2.905, 6.067, 26.218], ["Al", 9.567, 9.287, 26.218], ["Al", 5.926, 2.847, 26.218], ["Al", 9.936, 6.607, 26.218], ["Al", 6.294, 0.167, 26.218], ["Al", 3.274, 3.387, 26.218], ["Ru", 0.853, 4.144, 26.218], ["Ru", 7.516, 7.364, 26.218], ["Ru", 3.874, 0.924, 26.218], ["Ru", 2.305, 8.53, 26.218], ["Ru", 8.346, 2.09, 26.218], ["Ru", 5.325, 5.31, 26.218], ["Rh", 9.39, 1.497, 15.239], ["Rh", 0.425, 4.078, 15.147], ["Rh", 1.342, 6.695, 15.362], ["Rh", 2.089, 9.286, 15.186], ["Rh", 2.299, 2.151, 15.429], ["Rh", 3.113, 4.72, 15.382], ["Rh", 3.93, 7.316, 15.424], ["Rh", 4.138, 0.173, 15.188], ["Rh", 4.861, 2.778, 15.368], ["Rh", 5.797, 5.385, 15.15], ["Rh", 6.51, 7.964, 15.235], ["Rh", 6.817, 0.947, 15.339], ["Rh", 7.561, 3.453, 15.302], ["Rh", 8.344, 6.01, 15.306], ["Rh", 9.109, 8.517, 15.336], ["Rh", 9.025, 3.008, 13.035], ["Rh", 9.855, 5.608, 13.071], ["Rh", 0.96, 8.168, 13.098], ["Rh", 1.175, 1.103, 13.031], ["Rh", 1.973, 3.664, 13.096], ["Rh", 2.787, 6.236, 13.08], ["Rh", 3.583, 8.809, 13.075], ["Rh", 3.779, 1.72, 13.079], ["Rh", 4.588, 4.301, 13.101], ["Rh", 5.397, 6.885, 13.067], ["Rh", 6.24, 9.48, 13.056], ["Rh", 6.394, 2.382, 13.083], ["Rh", 7.231, 4.952, 13.04], ["Rh", 8.014, 7.521, 13.042], ["Rh", 8.222, 0.431, 13.091], ["Rh", 8.711, 4.532, 10.857], ["Rh", 9.522, 7.109, 10.876], ["Rh", 0.03, 0.024, 10.869], ["Rh", 0.841, 2.607, 10.856], ["Rh", 1.656, 5.181, 10.863], ["Rh", 2.459, 7.747, 10.874], ["Rh", 2.657, 0.668, 10.853], ["Rh", 3.46, 3.244, 10.885], ["Rh", 4.27, 5.818, 10.872], ["Rh", 5.082, 8.397, 10.865], ["Rh", 5.276, 1.319, 10.866], ["Rh", 6.082, 3.89, 10.869], ["Rh", 6.895, 6.467, 10.844], ["Rh", 7.712, 9.041, 10.866], ["Rh", 7.891, 1.951, 10.866], ["Al", 1.272, 1.505, 17.621], ["Al", 7.931, 4.73, 17.567], ["Al", 4.906, 7.948, 17.634], ["Al", 9.612, 9.384, 17.477], ["Al", 6.01, 2.811, 17.468], ["Al", 2.837, 6.068, 17.483], ["Al", 6.233, 0.072, 17.465], ["Al", 3.346, 3.387, 17.499], ["Al", 9.86, 6.645, 17.468], ["Ru", 7.478, 7.302, 17.521], ["Ru", 3.812, 0.946, 17.53], ["Ru", 0.917, 4.127, 17.524], ["Ru", 8.384, 2.151, 17.518], ["Ru", 5.257, 5.331, 17.526], ["Ru", 2.362, 8.503, 17.529], ["Al", 9.45, 3.123, 19.712], ["Al", 6.41, 6.333, 19.71], ["Al", 3.401, 9.556, 19.72], ["Al", 7.429, 1.234, 19.664], ["Al", 4.398, 4.445, 19.726], ["Al", 1.384, 7.665, 19.688], ["Al", 4.793, 1.79, 19.687], ["Al", 1.783, 5.012, 19.723], ["Al", 8.431, 8.219, 19.667], ["Ru", 6.014, 8.988, 19.691], ["Ru", 2.382, 2.558, 19.713], ["Ru", 9.051, 5.756, 19.68], ["Ru", 6.812, 3.699, 19.679], ["Ru", 3.792, 6.894, 19.714], ["Ru", 0.167, 0.467, 19.69], ["Al", 7.931, 4.727, 21.865], ["Al", 4.909, 7.947, 21.871], ["Al", 1.269, 1.507, 21.872], ["Al", 5.924, 2.847, 21.874], ["Al", 2.905, 6.068, 21.893], ["Al", 9.56, 9.28, 21.874], ["Al", 3.273, 3.386, 21.892], ["Al", 9.938, 6.607, 21.875], ["Al", 6.302, 0.175, 21.874], ["Ru", 3.882, 0.925, 21.872], ["Ru", 0.849, 4.145, 21.882], ["Ru", 7.522, 7.371, 21.861], ["Ru", 5.33, 5.309, 21.882], ["Ru", 2.296, 8.53, 21.873], ["Ru", 8.339, 2.083, 21.86]]}, "run_times": ["r²SCAN relaxation of a bulk crystal, in our DFT code, 2 runs (1 to 5 atoms): 4 to 29 s each on 8 vCPUs (AMD EPYC).", "r²SCAN relaxation of the bulk crystals on their common plane lattice, in our DFT code (5 atoms): 113 s on 16 vCPUs (Intel Xeon).", "search for the stack's forms with the learned potentials PET-MAD-XS and PET-MAD, 2 runs (150 atoms): 656 to 691 s each on 16 vCPUs (Intel Xeon).", "r²SCAN relaxation of the stack, in our DFT code, 5 runs (149 to 150 atoms): 174 to 605 s each on 32 vCPUs (AMD EPYC, Intel Xeon).", "r²SCAN single point of a strained bulk crystal, in our DFT code (1 atoms): 85 s on 16 vCPUs (Intel Xeon).", "r²SCAN single point, in our DFT code, 2 runs (150 atoms): 2,794 to 5,397 s each on 32 vCPUs (AMD EPYC, Intel Xeon).", "r²SCAN relaxation of one of the parted halves, in our DFT code, 2 runs (75 atoms): 127 to 170 s each on 16 vCPUs (Intel Xeon).", "r²SCAN single point, in our DFT code, 2 runs (75 atoms): 816 to 1,958 s each on 16 vCPUs (AMD EPYC 9R45, Intel Xeon).", "PBEsol relaxation of a bulk crystal, in our DFT code (1 atoms): 9 s on 8 vCPUs (AMD EPYC).", "PBEsol relaxation of a bulk crystal, in our DFT code (5 atoms): 41 s on 16 vCPUs (Intel Xeon).", "PBEsol single point, in our DFT code, 2 runs (75 atoms): 212 to 261 s each on 16 vCPUs (AMD EPYC, AMD EPYC 9R45).", "RPBE relaxation of a bulk crystal, in our DFT code (1 atoms): 6 s on 8 vCPUs (AMD EPYC).", "RPBE relaxation of a bulk crystal, in our DFT code (5 atoms): 35 s on 16 vCPUs (Intel Xeon).", "RPBE single point, in our DFT code, 2 runs (75 atoms): 454 to 977 s each on 16 vCPUs (Intel Xeon).", "PBEsol single point, in our DFT code (150 atoms): 28 s on one H100.", "RPBE single point, in our DFT code (150 atoms): 35 s on one H100.", "r²SCAN transmission in our DFT code, 2 runs (300 atoms): 153 to 154 s each on one H100.", "PBEsol transmission in our DFT code (300 atoms): 120 s on one H100.", "LAK transmission in our DFT code (300 atoms): 193 s on one H100."]}